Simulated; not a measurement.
{"formula": "Sc6Se5S", "space_group": "C2/m", "property": "relaxed structure and formation energy", "method": {"name": "r²SCAN", "program": "dft", "known_error": "On compounds other than oxides and halides in our tests, it missed measured formation enthalpies by 0.06 eV per atom and volumes by 1.6% on average. Its competing phases and elements may have used any of our builds. Put on one zero, their energies agreed within 0.13 meV per atom in nine of ten, but about one magnetic run in fifty ended in another state."}, "notes": ["A learned potential took the relaxation's first steps, and DFT finished it. No distortion of lower symmetry was looked for, except any that an order of spins or orbitals brings, so the crystal may be unstable against one.", "The hull is built from a list of measured and predicted phases of these elements, in the same method. Most of those were relaxed by a learned potential and then loosely by DFT, which in a few left the potential's cell as it was.", "In our tests the cohesive energies of 22 transition metals missed by 0.4 eV per atom on average, and a compound carries its elements' errors in proportion.", "The states at the Fermi level are averaged over about 0.1 eV.", "A label such as Sc1 counts that element's sites, in the structure's order.", "The formation energy is relative to hcp Sc (ferromagnetic in r²SCAN, unlike the real metal; the moments lower that metal by about 40 meV per Sc atom), trigonal Se and orthorhombic S₈.", "Our list of phases has no other structure of this formula, so none was compared."], "structure": {"cell": {"a": 6.66, "b": 11.541, "c": 6.645, "beta": 109.28}, "sites": [["Sc", "4i", 0.2768, 0, 0.7315], ["Sc", "8j", 0.2259, 0.3499, 0.729], ["Se", "2a", 0, 0, 0], ["Se", "4g", 0, 0.3277, 0], ["Se", "4h", 0, 0.166, 0.5], ["S", "2d", 0, 0.5, 0.5]], "relaxed_in": "r²SCAN", "before_relaxation": {"source": "a calculated one from the Alexandria database", "space_group": "C2/m", "cell": {"a": 6.673, "b": 11.564, "c": 6.661, "beta": 109.24}, "sites": [["Sc", "4i", 0.276, 0, 0.7334], ["Sc", "8j", 0.2267, 0.3489, 0.7294], ["Se", "2a", 0, 0, 0], ["Se", "4g", 0, 0.3269, 0], ["Se", "4h", 0, 0.1657, 0.5], ["S", "2d", 0, 0.5, 0.5]]}}, "values": {"formation_energy_eV_per_atom": -1.882, "energy_above_hull_meV_per_atom": 14, "cohesive_energy_eV_per_atom": 5.2, "band_gap_eV": 0.0, "states_at_fermi_level_per_eV_per_atom": 0.12, "unenhanced_sommerfeld_coefficient_mJ_per_K2_per_mol_of_atoms": 0.29, "density_g_per_cm3": 4.8, "volume_Å3_per_atom": 20.09, "magnetic_order": "none", "dimensions_of_bonding": 3, "is_polar": false, "nearest_neighbours_Å": {"Sc–S": 2.46, "Sc–Se": 2.71}, "neighbours": {"Sc1": "1 S at 2.47 Å, 5 Se (2 at 2.75, 2 at 2.76 and 1 at 2.96 Å) and 4 Sc (2 at 3.46 and 2 at 3.51 Å) [ScSSe₅ octahedron, angles 84 to 96°]", "Sc2": "1 S at 2.46 Å, 5 Se at 2.71 to 2.93 Å and 4 Sc at 3.46 to 3.51 Å [ScSSe₅ octahedron, angles 84 to 97°]", "Se1": "6 Sc (4 at 2.72 and 2 at 2.96 Å)", "Se2": "6 Sc (2 at 2.71, 2 at 2.76 and 2 at 2.93 Å)", "Se3": "6 Sc (2 at 2.74 and 4 at 2.75 Å)", "S": "6 Sc (4 at 2.46 and 2 at 2.47 Å)"}, "lowest_mixture_of_other_formulas": [{"formula": "ScSe", "space_group": "P6_3/mmc", "share_of_atoms": 0.667, "formation_energy_eV_per_atom": -1.836, "structure_is_by_analogy": true}, {"formula": "Sc2SeS", "space_group": "P6_3/mmc", "share_of_atoms": 0.333, "formation_energy_eV_per_atom": -2.017, "structure_is_by_analogy": true}], "energy_above_that_mixture_meV_per_atom": 14}, "notes_on_the_results": {"notes": ["Through its 5 Se and 1 S, each Sc shares edges with 12 Sc, and corners with 6 Sc (Sc–S/Se–Sc 169 to 180°).", "The ScSe in the mixture lies 33 meV per atom below a measured form, which is in space group Fm-3m (COD 1537916).", "No lower state came from starting with parallel spins.", "It has no gap, as the valence and conduction bands overlap, by at least 0.21 eV."]}, "run_times": {"relaxation_and_ground_state": ["The learned potential PET-MAD, first guess at the structure, which DFT may not use (12 atoms): 10 s on 4 vCPUs (Intel Xeon).", "r²SCAN single point, 5 runs (12 atoms): from 9 s (36 k-points, spin-polarised) to 57 s (420 k-points) on 4 vCPUs, summing to 2.2 min.", "r²SCAN relaxation (12 atoms, 192 k-points, 7 steps): 56 s on 4 vCPUs (Intel Xeon 6975P-C).", "r²SCAN single point with band energies, 2 runs (12 atoms, 192 k-points): 18 s (bands at 26 k-points) and 64 s (bands at 269 k-points) on 4 vCPUs (Intel Xeon 6975P-C).", "Together these used 19 vCPU-minutes."]}}